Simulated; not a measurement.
{"formula": "SrZnF5", "space_group": "C2/c", "property": "magnetic ordering temperature, exchange couplings and magnons", "method": {"name": "r²SCAN linear response, with a classical Monte Carlo", "program": "The DFT code and UppASD 6.0.2", "known_error": "Our tests had too few crystals with such spins to give its error."}, "notes": ["These values belong to the calculated collinear order, which may well not be the real one, and another order would have others.", "The spins are turned slightly, with all the electrons free to relax, and the energy is mapped on E = −Σ J e·e over pairs of unit vectors, so a positive J favours parallel spins.", "The response is on a k-mesh of 72 points, with 292 empty bands and a smearing of 0.05 eV.", "The Curie–Weiss temperature is much rougher than an ordering temperature, and can have the wrong sign where couplings compete.", "An element's sites are numbered as they come in the structure.", "The remaining notes are on the crystal's structure and ground state.", "r²SCAN can choose the wrong magnetic order, or give one to a crystal that really has none."], "caution": "Some of these results are doubtful; see the notes after them.", "structure": {"cell": {"a": 9.33, "b": 6.565, "c": 8.013, "beta": 115.43}, "sites": [["Sr", "4e", 0, 0.4487, 0.25], ["Zn", "4a", 0, 0, 0], ["F", "4e", 0, 0.069, 0.25], ["F", "8f", 0.008, 0.291, 0.9721], ["F", "8f", 0.2166, 0.013, 0.6098]], "relaxed_in": "r²SCAN", "starting_structure": "a calculated one from the Alexandria database"}, "values": {"neel_temperature_K": null}, "ground_state": {"method": "r²SCAN", "program": "dft", "energy_above_hull_meV_per_atom": 59, "magnetic_order": "antiferromagnetic"}, "notes_on_the_results": {"notes": ["None of the figures below is given as a value, since its spins lie on molecules or small clusters, whose atoms turn together, and the model takes each atom for a spin of its own.", "In this calculation it is an insulator. That is judged on a k-mesh, between whose points so narrow a gap may close. Its spins are Zn 0.61 and F3 0.18 μB, with what they induce around them.", "The chief couplings in meV, each with the first atom's number of such neighbours and how their spins lie: Zn–F3 +117.6 (2 at 1.83 Å, parallel), +1.5 (2 at 4.39 Å, parallel), +1.5 (2 at 4.41 Å, parallel); F3–F3 +10.3 (1 at 3.65 Å, parallel), −0.05 (1 at 3.76 Å, half opposed), −0.04 (2 at 3.87 Å, half opposed), −0.7 (2 at 4.01 Å, parallel); Zn–Zn −0.5 (2 at 4.01 Å, parallel).", "All of one atom's couplings add up to: Zn +245, F3 +129 meV. In such a sum each counts as positive where it favours this order. The model fades them out between 7 and 14 Å, and each sum is of the faded ones, though the chief couplings are given whole. In the model, parallel spins lie 1.2 meV per spin above this order, with the structure held.", "This order isn't quite stable in the model, but cooling it in UppASD finds nothing that is lower by a thousandth of its energy.", "In a classical Monte Carlo (UppASD) it is disordered even at a twenty-fifth of the 682 K of mean field, so no ordering temperature or magnons are given. Its couplings of over a twentieth of the strongest join the spins only into small groups. The Curie–Weiss temperature is +468 K.", "With the same couplings, quantum spins that all had one S would have mean-field and Curie–Weiss temperatures (S + 1)/S times as large as these classical ones. But the model's moments differ in size, and if the real spins do too, no such factor holds.", "The remaining notes are on the crystal's structure and ground state.", "In r²SCAN, a gap as narrow as this crystal's is often half the real one, or less."]}, "run_times": {"this_property": ["r²SCAN single point (28 atoms, 40 k-points, spin-polarised, light settings): 12 s on 16 vCPUs (AMD EPYC).", "r²SCAN single point with exchange couplings (28 atoms, 72 k-points, spin-polarised): 38 min on 16 vCPUs (AMD EPYC).", "UppASD, classical Heisenberg Monte Carlo temperature scan with the model's ground state and spin waves (12 spins and 1,856 couplings per cell, supercells of some thousands of spins): 10 s on 16 vCPUs (AMD EPYC).", "Together these used 10 vCPU-hours."]}}